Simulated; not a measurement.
{"formula": "Cu2HgSiTe4", "space_group": "I-42m", "property": "core-level shift in X-ray photoemission", "of": {"line": "Te 3d", "reference": "NiTe₂, in space group 164"}, "method": {"name": "r²SCAN without spin–orbit coupling, with a core electron taken out of one atom in a supercell of 64 atoms, and the valence electrons relaxed (ΔSCF). Our own script subtracts the reference crystal's result", "program": "VASP 6.6.1, with our DFT code and pydefect 0.10.1 for a charged supercell's images", "known_error": "In our tests on 31 lines of mostly covalent crystals with a gap and no oxygen or halogen, it missed the measured shifts by 0.3 eV on average, usually too high, and by about 0.9 in diamond, AlN and ZnS, while in ionic oxides most shifts were about 1 eV too high."}, "notes": ["The hole leaves the supercell charged. The screening part includes a correction of +0.13 eV for its periodic images, with the electrons' permittivity of 13.4 to 13.7 that our DFT code gives in r²SCAN.", "Counted from the valence band's top, as the known error's measurements of such crystals are too, a shift tells as much of that top as of the atom's charge. Counted from the Fermi level, as most spectra are, the line would lie higher by up to that top's real distance from the conduction band. The top is r²SCAN's, whose error differs between kinds of state, so a small shift between two crystals with unlike tops may be the functional's.", "If the valence band's top is mainly of the p states of Te, spin–orbit coupling would raise it, and the shift with it, by tenths of an eV.", "A positive shift is a higher binding energy than the reference's. The initial-state part is from the level's depth in the ground state, and the screening part is positive where the hole is screened less well than in the reference. Satellites, vibrations and surfaces are left out.", "The level's depth is from the crystal's own cell, and the screening part from two runs of the supercell with the same settings, with the hole and without. There the hole's atom is a species of its own, and the others may have softer PAW files.", "The reference was calculated at its measured structure.", "The remaining notes are on the crystal's structure and ground state.", "The ground state's two gaps alone don't show whether spin–orbit coupling has inverted the bands.", "r²SCAN+rVV10 puts Cu's and Ag's filled d levels too high, so such a compound's gap is typically 0.6 to 1.1 eV too narrow, and can close.", "With spin–orbit coupling a gap in r²SCAN+rVV10 is usually too narrow, unless the bands are inverted, so it needn't be nearer the real one than the gap without."], "values": {"binding_energy_from_the_valence_band_top_eV": 573.01, "binding_energy_shift_eV": 0.39, "initial_state_part_eV": -0.34, "screening_part_eV": 0.73, "counted_from": "the valence band's top", "reference_counted_from": "the Fermi level"}, "structure": {"cell": {"a": 6.116, "c": 11.78}, "sites": [["Cu", "4d", 0, 0.5, 0.25], ["Hg", "2a", 0, 0, 0], ["Si", "2b", 0, 0, 0.5], ["Te", "8i", 0.2295, 0.2295, 0.3646]], "relaxed_in": "r²SCAN+rVV10", "starting_structure": "a calculated one from the Materials Project"}, "ground_state": {"method": "r²SCAN+rVV10", "program": "our DFT code", "energy_above_hull_meV_per_atom": 0, "magnetic_order": "none"}, "run_times": {"this_property": ["Our DFT code, r²SCAN DFPT permittivity and Born charges with their ground state (8 atoms, 147 k-points, 10×10×10 k-mesh for the density and further k-points of its own for the field's response): 62 s on 16 vCPUs (AMD EPYC).", "pydefect, image-charge correction: 2 s on 4 vCPUs (AMD EPYC).", "Its runs, timed or not, include those on its reference."]}}